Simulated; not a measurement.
{"formula": "NbAsO4", "space_group": "Pna2_1", "property": "effective masses", "method": {"name": "r²SCAN without spin–orbit coupling or phonons, as the bare bands' conductivity masses, averaged over each edge's carriers at 300 K", "program": "The DFT code and BoltzTraP2 26.3.1"}, "notes": ["A carrier's mass is the harmonic mean over directions.", "The distance to the next band is the least at one k-point, among the states within 0.1 eV of the edge.", "Coordinates of k are in the reciprocal axes of the conventional cell.", "The remaining notes are on the crystal's structure and ground state.", "In a wide-gap oxide of Ti, V, Nb, Ta, Mo or W, the gap in r²SCAN is typically 0 to 15% below the measured edge of absorption, by our tests."], "caution": "Some of these results are doubtful; see the notes after them.", "values": {"electron_mass_mₑ": 4.5, "electron_masses_by_direction_mₑ": {"along b": 2.2, "along a": 5.9, "along c": 23}, "electron_density_of_states_mass_mₑ": 9.0, "effective_density_of_conduction_states_at_300_K_per_cm3": 6.7e+20, "conduction_bottom_at": "zone-boundary point k = (0, 0.5, 0)", "distance_to_the_next_conduction_band_eV": 0.0, "hole_mass_mₑ": 4.3, "hole_masses_by_direction_mₑ": {"along a": 2.3, "along b": 5.8, "along c": 11}, "hole_density_of_states_mass_mₑ": 8.6, "effective_density_of_valence_states_at_300_K_per_cm3": 6.4e+20, "valence_top_at": "Γ", "distance_to_the_next_valence_band_eV": 0.0}, "structure": {"cell": {"a": 5.477, "b": 4.931, "c": 11.917}, "sites": [["Nb", "4a", 0.1024, 0.0183, 0], ["As", "4a", 0.0766, 0.4097, 0.2519], ["O", "4a", 0.0895, 0.708, 0.4363], ["O", "4a", 0.1422, 0.2236, 0.5329], ["O", "4a", 0.1388, 0.8235, 0.8294], ["O", "4a", 0.1524, 0.1652, 0.1487]], "relaxed_in": "r²SCAN", "starting_structure": "a calculated one from the Materials Project"}, "ground_state": {"method": "r²SCAN", "program": "dft", "energy_above_hull_meV_per_atom": 32, "magnetic_order": "none"}, "notes_on_the_results": {"notes": ["Two bands meet at the conduction bottom, to within 5 meV.", "HSE06 puts the conduction bottom at Γ, so the electrons' masses may differ from these.", "HSE06 puts the valence top near k = (0, 0.33, 0), so the holes' masses may differ from these.", "The remaining notes are on the crystal's structure and ground state.", "Another structure of this formula, one built by analogy with a form of BiNbO₄, in space group P-1, lies 13 meV per atom below the crystal."], "on_the_method": {"known_error": "We have no test on bands as narrow as its electrons' and holes', whose masses depend strongly on the functional, and whose real carriers often hop as small polarons."}}, "run_times": {"this_property": ["r²SCAN single point with band energies, 5 runs (24 atoms, 36 k-points): from 10 s (bands at 40 k-points) to 59 s (bands at 237 k-points) on 16 vCPUs, summing to 3.2 min.", "r²SCAN single point with band energies, 2 runs (24 atoms, 36 k-points): 14 s (bands at 2 k-points) and 23 s (bands at 4 k-points) on 4 vCPUs.", "BoltzTraP2, band interpolation and Boltzmann transport (24 atoms, 8 bands, 490 irreducible k-points): 13 s on 4 vCPUs (AMD EPYC).", "Together these used 55 vCPU-minutes."]}}